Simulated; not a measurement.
{"formula": "Cs2CaFeI6", "space_group": "C2/m", "property": "refractive index and optical absorption", "method": {"name": "r²SCAN+U+rVV10 by independent particles, moved to HSE06's gap, without excitons, local fields, phonons or spin–orbit coupling", "program": "dft", "known_error": "We have no test on magnets, and in our tests on 54 other crystals with direct gaps over 1.2 eV, it missed the refractive index measured below the gap by 3% on average."}, "notes": ["In a magnet one shift for all transitions is crude, and those within an ion's own shell, which colour many such crystals, are missing. If p, d or f levels of I form a band edge, spin–orbit coupling mixes them, which can brighten a weak or forbidden transition, though not one that parity forbids, and can shrink the spread between polarisations.", "Spin–orbit coupling, which is left out, narrows the band gap by an estimated 0.16 eV, and may move the onsets by as much.", "The onsets share the error of HSE06's gap. In our tests on 44 magnetic insulators of 3d metals, HSE06 missed the measured gap, mostly an edge of absorption, by 0.7 eV on average, and was usually too wide.", "The remaining notes are on the crystal's structure and ground state.", "In our tests on five chlorides and bromides, the gap in r²SCAN with a U was up to 1.5 eV too narrow.", "With spin–orbit coupling a gap in r²SCAN+U+rVV10 is usually too narrow, so it needn't be nearer the real one than the gap without.", "r²SCAN+U+rVV10 can choose the wrong magnetic order, or give one to a crystal that really has none.", "With a U, an order of the d orbitals can distort a crystal far more than it really does."], "caution": "The crystal's structure or ground state is in some doubt; see the notes after the results.", "values": {"refractive_index_at_long_wavelengths": 1.94, "electronic_permittivity": 3.76, "refractive_index_at_589_nm": 2.0, "refractive_index_at_589_nm_by_polarisation": {"at 28° from a": 1.99, "at 6° from b": 2.0, "at 26° from c": 2.01}, "birefringence_at_long_wavelengths": 0.015, "birefringence_at_589_nm": 0.02, "abbe_number": 20, "onset_of_direct_absorption_at_1_per_μm_eV": 3.51, "onset_above_band_gap_eV": 0.23, "onset_of_direct_absorption_at_10_per_μm_eV": 5.1, "direct_absorption_at_589_nm_per_μm": 0, "efficiency_of_an_ideal_solar_cell_0.5_μm_thick_by_direct_absorption_percent": 1.4}, "structure": {"cell": {"a": 14.274, "b": 8.218, "c": 7.059, "beta": 92.01}, "sites": [["Cs", "4i", 0.3315, 0, 0.2508], ["Ca", "2a", 0, 0, 0], ["Fe", "2c", 0, 0, 0.5], ["I", "4i", 0.169, 0, 0.7457], ["I", "8j", 0.0836, 0.2511, 0.278]], "relaxed_in": "r²SCAN+U+rVV10 (U = 2.5 eV on Fe)", "starting_structure": "a calculated one from the Alexandria database"}, "ground_state": {"method": "r²SCAN+U+rVV10", "program": "dft", "energy_above_hull_meV_per_atom": 11, "magnetic_order": "antiferromagnetic"}, "notes_on_the_results": {"notes": ["Every transition is moved up by 0.75 eV, which makes the least direct gap 3.31 eV, as in HSE06. The band gap in HSE06 is 3.28 eV, and without phonons nothing is absorbed between the two.", "The transition across r²SCAN+U+rVV10's least direct gap is forbidden or nearly so: its Kane energy 2|p|²/m is under 0.01 eV. The first transition at that point whose mean Kane energy is 1 eV or more lies 1.37 eV higher.", "Some polarisation reaches 1 per μm at 3.44 eV, and at 3.54 eV all of them do, a spread of 0.11 eV. The first polarisation lies at 26° from a and the last at 27° from a, 52° apart. In between, the strongest absorption falls back to 1.2 per μm, at 3.50 eV.", "Up to 10 eV, the mean ε₂, smoothed by 0.1 eV, has peaks of 0.81 at 4.3 eV, 5.3 at 6.2 eV and 6.5 at 7.7 eV.", "The remaining notes are on the crystal's structure and ground state.", "The crystal's relaxation began in space group P-3m1 with 10 atoms in the primitive cell, and didn't keep that symmetry.", "The ground state's band edges weren't searched for again with spin–orbit coupling, so its gap with that may be too wide."]}, "run_times": {"this_property": ["HSE06 single point with band energies (20 atoms, 12 k-points, bands at 8 k-points, spin-polarised): 78 s on 32 vCPUs (AMD EPYC).", "r²SCAN+U+rVV10 single point with independent-particle optics (20 atoms, 64 k-points, 32-point k-mesh for the optics, 303 bands, k·p interpolation between the k-points, spin-polarised): 2.4 min on 16 vCPUs (AMD EPYC).", "r²SCAN+U+rVV10 single point with independent-particle optics (20 atoms, 64 k-points, 1 k-point for the optics, 73 empty bands, spin-polarised): 5.2 min on 16 vCPUs (Intel Xeon).", "Together these used 2.7 vCPU-hours."]}}